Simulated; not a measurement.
{"material": "Im-3m Cr(111) on P2₁/m V₂O₅(001)", "family": "metals on semiconductors and insulators", "design": {"substrate": "V2O5", "film": "Cr", "fit": 1}, "method": "One abrupt interface between two stoichiometric slabs in vacuum, at 0 K, with the film strained to the substrate. Indices are on the axes of each space group's standard setting. Each crystal was relaxed beforehand in r²SCAN+rVV10 in VASP. The learned potential PET-MAD ranked its faces and endings, and with D3 chose the arrangement, and but for magnetic metals and some other magnets set the film's thinning and inner displacements and each slab's far face, which DFT holds as they are. r²SCAN+rVV10 in our DFT code (PAW, 480 eV, dipole correction) relaxed up to 6 Å on each side of the interface, and the same atoms of each slab alone, for up to three pairs of endings. The values are those of the pair with the highest work of separation less the cost of its two cuts, which is the potential's less what the bare slabs gain in DFT. Band edges are those of the unstrained bulk crystals in HSE06, plus any spin–orbit shift from r²SCAN in VASP, lined up by the atoms' potentials in each slab's middle, and followed to the interface along any field there.", "check_against_measurements": {"summary": "The barriers were compared with published measurements on 249 pairs, whatever face was measured and with a pair's two barriers related by its measured gap, and were 0.45 eV off for electrons and 0.53 for holes (root mean square), with the largest misses on wide gaps. Their differences between two substrates under one metal beat predicting none, though for electrons only narrowly without the gaps of over 5 eV, but those between two metals on one substrate didn't: they were 0.44 eV off against 0.38, though 70% of those measured at 0.2 eV or more had the right sign. The works were compared with those of 62 pairs, mostly from liquid drops on ceramics or glass and then raised by 28% (the median by which the solid metals' calculated surface energies exceed their liquids' measured surface tensions), and were 0.76 J/m² too high on average, most of all on nitrides, SiC and diamond, and their differences were worse than predicting none (1.04 against 0.54 J/m²). The dipole is unchecked. Where two metals' barriers were calculated to differ by 0.65 eV or more, the measured difference was typically a third of that, so a ranking of metals is the calculation's, and may not hold in real contacts. The 25 electron barriers that were calculated at 0.6 eV or less, with 1.5 eV or more for holes, were 0.5 eV too low on average. About a fifth of the library was added after this comparison: most of its magnets, ordered alloys and semimetals, every crystal of over 24 atoms, and those with Pr, Nd or a noble gas. Eleven electron barriers with those metals, seven of them Cr's, were then 0.77 eV off, or 0.43 without Cr on BN, which was 2.2 eV too low. Three more were stopped unfinished.", "properties": {"electron barrier": {"bar": "missed, with an error in a change of substrate of 0.63 eV, against a bar of 0.40 and 1.31 for predicting no change", "least_change_taken_as_resolved": "0.65 eV"}, "hole barrier": {"bar": "missed, with an error in a change of substrate of 0.80 eV, against a bar of 0.40 and 1.71 for predicting no change", "least_change_taken_as_resolved": "0.8 eV"}}, "failed": {"a barrier's change between two metals on one substrate": "an error of 0.44 eV, against a bar of 0.40 and 0.38 for predicting no change", "work of separation": "an error in a change of 1.04 J/m², against a bar of 0.45 and 0.54 for predicting no change"}}, "known_limit": "Against measurements of liquid metals on crystals with a gap, this method's works of separation did worse than predicting no change. They are those of ideal, clean faces, and can be many times the measured ones, above all on diamond, SiC and nitrides.", "warnings": ["r²SCAN makes chromium's moments several times too large, and its real order is a spin-density wave, so these values needn't be real chromium's.", "Chromium's calculated lattice constant is 2.3% over the measured one, so the strains aren't real chromium's.", "Nothing tests how far the two crystals would react in time, or whether this interface could be grown. Other faces, endings or oxygen contents can give very different values."], "caution": "Some of these results are doubtful; see the notes after them.", "substrate": {"formula": "V2O5", "space_group": "P2_1/m", "lattice_lengths_A": [6.248, 3.549, 6.996], "face": "(001)", "cells_in_the_ending": 1, "outer_planes_before_relaxing": "O, VO at 1.5 Å, O₂ at 2.2 Å, V at 2.8 Å", "on_the_relaxed_bare_face": "each element's outermost atom lies at a depth of 0.0 Å for O and 1.5 Å for V", "hse06_gap_eV": 2.83, "r2scan_rvv10_gap_without_spin_orbit_coupling_eV": 1.75, "spin_orbit_coupling_included": false, "bare_ionisation_energy_eV": 9.77, "bare_electron_affinity_eV": 6.94}, "film": {"formula": "Cr", "space_group": "Im-3m", "lattice_lengths_A": [2.951, 2.951, 2.951], "face": "(111)", "cells_in_the_ending": 1, "outer_planes_before_relaxing": "Cr, Cr at 0.9 Å, Cr at 1.7 Å, Cr at 2.6 Å", "space_group_note": "The group is that without the spins. The cell was relaxed in a magnetic order of lower symmetry.", "note": "The lattice lengths are the unstrained crystal's, and the bare levels the strained film's.", "bare_work_function_eV": 3.73}, "fit": "3 cells of Cr(111) on 2 of V₂O₅(001), with [11-2] along [010], in 44.4 Å² and 126 atoms; the film is strained by −0.2% and −1.8% in the plane and +1.1% along its normal", "values": {"electron_barrier_eV": 0.29, "hole_barrier_eV": 2.55, "work_of_separation_J_per_m2": 3.86, "shortest_distance_across_A": 1.88, "interface_dipole_eV": -3.5}, "standard_errors": {"electron_barrier_eV": 0.2, "hole_barrier_eV": 0.2, "interface_dipole_eV": 0.2}, "definitions": {"electron_barrier_eV": "The substrate's conduction edge less the Fermi level.", "hole_barrier_eV": "The Fermi level less the substrate's valence edge.", "work_of_separation_J_per_m2": "The energy to part the interface into two relaxed slabs, with the film still strained.", "shortest_distance_across_A": "The shortest distance between an atom of the substrate and one of the film.", "interface_dipole_eV": "How far joining raises the film's levels against the substrate's, from where a common vacuum level puts them.", "standard_errors": "Rough allowances for tied endings, a field in a slab, charge in r²SCAN's bands or a semimetal's gap on the k-mesh. They aren't statistical, and leave out the method's own error."}, "search": ["the learned potential PET-MAD, with D3's dispersion, relaxed 32 placings, and has a work of separation of 5.06 J/m² for this one", "V₂O₅ ends, before relaxing and in one cell of its face, in O, VO at 1.5 Å, O₂ at 2.2 Å, V at 2.8 Å", "Cr ends, before relaxing and in one cell of its face, in Cr, Cr at 0.9 Å, Cr at 1.7 Å, Cr at 2.6 Å", "the potential has no spin, and was given V in place of Cr", "in the search, magnetic Cr kept its bulk's structure throughout"], "other_endings": [], "bonding": "shortest distance across 1.88 Å (Cr–O, the film's atom first); contacts within 1.17 times their covalent radii and 0.7 Å of both atoms' shortest: Cr–O 42.8 per nm² at 1.88–2.40 Å, Cr–V 2.3 per nm² at 2.51 Å", "magnetism": ["bulk Cr is antiferromagnetic, with 2.7 µB on Cr, which came lowest from 3 collinear starts in VASP's r²SCAN before it was relaxed, by 293 meV for each magnetic atom; longer and non-collinear orders weren't tried, and the real crystal's may differ", "in our DFT code's spheres, which differ from VASP's, its magnetic atoms nearest the interface have 2.1 to 3.0 µB on Cr, against 3.2 µB on Cr at the bare face; inside the slab they have 2.4 µB on Cr", "Cr's cells are counted as magnetic ones, and its slab's moments needn't cancel", "with spins started as in the bulk, the joined cell has −0.7 µB, and its parts −1.0"], "moments_of_the_structures_atoms_bohr_magnetons": [0.0, 0.0, 0.0, -0.0, -0.0, 0.0, -0.0, -0.0, -0.0, -0.0, 0.0, 0.0, -0.0, -0.0, -0.0, -0.0, 0.0, -0.0, -0.0, 0.0, -0.0, -0.0, 0.0, -0.0, -0.0, 0.0, -0.0, -0.05, -0.0, -0.01, 0.25, -0.01, -0.0, -0.02, -0.01, -0.04, 1.25, -0.02, 0.04, -0.59, 0.03, -0.04, 0.0, -0.0, -0.0, -0.0, 0.0, -0.0, -0.0, 0.0, 0.0, -0.0, -0.0, -0.0, -0.0, -0.0, -0.0, -0.0, 0.0, -0.0, -0.0, 0.0, -0.0, -0.0, 0.0, -0.0, -0.0, 0.0, -0.0, -0.06, -0.0, -0.09, 0.33, -0.03, -0.09, 0.61, 0.0, -0.07, 0.52, -0.01, -0.01, -1.72, 0.01, -0.06, -3.24, 2.95, -2.5, 2.55, -2.43, 2.45, -2.4, 2.37, -2.39, 2.34, -2.53, 1.81, -2.4, 2.21, -3.24, 2.95, -2.5, 2.55, -2.43, 2.45, -2.41, 2.39, -2.43, 2.34, -2.39, 2.09, -2.22, 2.12, -3.24, 2.95, -2.5, 2.55, -2.43, 2.44, -2.4, 2.4, -2.39, 2.18, -2.51, 1.96, -1.91, 3.0], "structure": {"cell_A": [[-7.098, 0.0, 0.0], [-3.549, -6.248, 0.0], [0.0, 0.0, 46.08]], "symbols": "O O V O O V O O V O O V O O O O V O O V O O V O O V O O O O V O O V O O V O O V O O O O V O O V O O V O O V O O O O V O O V O O V O O V O O O O V O O V O O V O O V O O Cr Cr Cr Cr Cr Cr Cr Cr Cr Cr Cr Cr Cr Cr Cr Cr Cr Cr Cr Cr Cr Cr Cr Cr Cr Cr Cr Cr Cr Cr Cr Cr Cr Cr Cr Cr Cr Cr Cr Cr Cr Cr", "substrate_atoms": 84, "positions_from_the_learned_potential_A": [[-4.43, -4.37, 6.97], [-4.44, -0.36, 8.35], [-4.43, -4.76, 8.48], [-6.21, -4.74, 9.09], [-4.44, -2.87, 9.22], [-4.44, -1.34, 9.77], [-6.21, -1.04, 10.24], [-4.44, -5.43, 10.72], [-6.21, -5.11, 11.16], [-6.21, -3.58, 11.69], [-4.44, -1.72, 11.86], [-6.21, -1.68, 12.47], [-6.21, -6.1, 12.59], [-4.44, -4.3, 13.96], [-6.21, -2.1, 13.97], [-4.44, -0.3, 15.35], [-4.44, -4.69, 15.49], [-6.21, -4.69, 16.09], [-4.44, -2.82, 16.24], [-4.44, -1.27, 16.77], [-6.21, -0.96, 17.25], [-4.44, -5.4, 17.69], [-6.21, -5.09, 18.16], [-6.21, -3.54, 18.69], [-4.44, -1.67, 18.85], [-6.21, -1.67, 19.45], [-6.21, -6.06, 19.59], [-4.44, -4.26, 20.96], [-6.21, -2.06, 20.97], [-4.57, -0.13, 22.5], [-4.5, -4.63, 22.46], [-6.22, -4.75, 23.18], [-4.53, -2.88, 23.21], [-4.48, -1.33, 23.71], [-6.11, -1.07, 24.59], [-4.39, -5.63, 24.96], [-6.25, -5.44, 25.18], [-5.61, -3.79, 26.26], [-4.97, -1.11, 26.96], [-6.29, -2.2, 26.21], [-6.28, -6.13, 26.97], [-7.64, -3.79, 27.79], [-7.98, -4.37, 6.97], [-0.89, -0.36, 8.35], [-7.98, -4.76, 8.48], [-9.76, -4.74, 9.09], [-7.99, -2.87, 9.22], [-0.89, -1.34, 9.77], [-2.66, -1.04, 10.24], [-7.99, -5.43, 10.72], [-9.76, -5.11, 11.16], [-2.66, -3.58, 11.69], [-7.99, -1.72, 11.86], [-2.66, -1.68, 12.47], [-9.76, -6.1, 12.59], [-7.99, -4.3, 13.96], [-2.66, -2.1, 13.97], [-0.89, -0.3, 15.35], [-7.99, -4.69, 15.49], [-9.76, -4.69, 16.09], [-7.99, -2.82, 16.24], [-0.89, -1.27, 16.77], [-2.66, -0.96, 17.25], [-7.99, -5.4, 17.69], [-9.76, -5.09, 18.16], [-2.66, -3.54, 18.69], [-7.99, -1.67, 18.85], [-2.66, -1.67, 19.45], [-9.76, -6.06, 19.59], [-7.99, -4.26, 20.96], [-2.66, -2.06, 20.97], [-0.76, -0.27, 22.49], [-7.95, -4.55, 22.48], [-2.68, -4.58, 23.18], [-7.91, -2.81, 23.36], [-0.81, -1.23, 23.87], [-2.72, -0.96, 24.24], [-8.08, -5.13, 25.23], [-9.84, -4.89, 24.94], [-3.08, -3.39, 25.65], [-8.1, -1.79, 25.99], [-3.1, -1.53, 26.06], [-3.92, -5.76, 27.81], [-2.94, -2.3, 27.85], [-5.62, -1.62, 39.11], [-7.99, -1.62, 38.25], [-10.35, -5.79, 37.39], [-5.62, -1.62, 36.52], [-7.99, -1.62, 35.66], [-10.35, -5.79, 34.8], [-5.62, -1.62, 33.94], [-7.99, -1.62, 33.08], [-10.35, -5.79, 32.22], [-5.62, -1.62, 31.36], [-7.99, -1.62, 30.5], [-10.35, -5.79, 29.64], [-5.62, -1.62, 28.77], [-7.99, -1.62, 27.91], [-5.62, -5.79, 39.11], [-7.99, -5.79, 38.25], [-6.8, -3.7, 37.39], [-5.62, -5.79, 36.52], [-7.99, -5.79, 35.66], [-6.8, -3.7, 34.8], [-5.62, -5.79, 33.94], [-7.99, -5.79, 33.08], [-6.8, -3.7, 32.22], [-5.62, -5.79, 31.36], [-7.99, -5.79, 30.5], [-6.8, -3.7, 29.64], [-5.62, -5.79, 28.77], [-7.99, -5.79, 27.91], [-9.17, -3.7, 39.11], [-4.44, -3.7, 38.25], [-3.26, -1.62, 37.39], [-9.17, -3.7, 36.52], [-4.44, -3.7, 35.66], [-3.26, -1.62, 34.8], [-9.17, -3.7, 33.94], [-4.44, -3.7, 33.08], [-3.26, -1.62, 32.22], [-9.17, -3.7, 31.36], [-4.44, -3.7, 30.5], [-3.26, -1.62, 29.64], [-9.17, -3.7, 28.77], [-4.44, -3.7, 27.91]], "relaxed_positions_A": [[-4.43, -4.37, 6.97], [-4.44, -0.36, 8.35], [-4.43, -4.76, 8.48], [-6.21, -4.74, 9.09], [-4.44, -2.87, 9.22], [-4.44, -1.34, 9.77], [-6.21, -1.04, 10.24], [-4.44, -5.43, 10.72], [-6.21, -5.11, 11.16], [-6.21, -3.58, 11.69], [-4.44, -1.72, 11.86], [-6.21, -1.68, 12.47], [-6.21, -6.1, 12.59], [-4.44, -4.3, 13.96], [-6.21, -2.1, 13.97], [-4.44, -0.3, 15.35], [-4.44, -4.69, 15.49], [-6.21, -4.69, 16.09], [-4.44, -2.82, 16.24], [-4.44, -1.27, 16.77], [-6.21, -0.96, 17.25], [-4.44, -5.4, 17.69], [-6.21, -5.09, 18.16], [-6.21, -3.54, 18.69], [-4.44, -1.67, 18.85], [-6.21, -1.67, 19.45], [-6.21, -6.06, 19.59], [-4.44, -4.26, 20.96], [-6.21, -2.06, 20.97], [-4.5, -0.21, 22.36], [-4.48, -4.69, 22.46], [-6.21, -4.72, 23.22], [-4.44, -2.87, 23.2], [-4.43, -1.29, 23.6], [-6.02, -1.07, 24.52], [-4.34, -5.72, 25.0], [-6.2, -5.3, 25.18], [-5.68, -3.7, 26.09], [-4.84, -1.11, 27.09], [-6.14, -2.05, 26.19], [-6.17, -6.04, 27.05], [-7.69, -3.91, 28.0], [-7.98, -4.37, 6.97], [-0.89, -0.36, 8.35], [-7.98, -4.76, 8.48], [-9.76, -4.74, 9.09], [-7.99, -2.87, 9.22], [-0.89, -1.34, 9.77], [-2.66, -1.04, 10.24], [-7.99, -5.43, 10.72], [-9.76, -5.11, 11.16], [-2.66, -3.58, 11.69], [-7.99, -1.72, 11.86], [-2.66, -1.68, 12.47], [-9.76, -6.1, 12.59], [-7.99, -4.3, 13.96], [-2.66, -2.1, 13.97], [-0.89, -0.3, 15.35], [-7.99, -4.69, 15.49], [-9.76, -4.69, 16.09], [-7.99, -2.82, 16.24], [-0.89, -1.27, 16.77], [-2.66, -0.96, 17.25], [-7.99, -5.4, 17.69], [-9.76, -5.09, 18.16], [-2.66, -3.54, 18.69], [-7.99, -1.67, 18.85], [-2.66, -1.67, 19.45], [-9.76, -6.06, 19.59], [-7.99, -4.26, 20.96], [-2.66, -2.06, 20.97], [-0.83, -0.25, 22.52], [-7.94, -4.5, 22.49], [-2.65, -4.64, 23.2], [-7.96, -2.8, 23.34], [-0.87, -1.25, 23.96], [-2.82, -0.98, 24.43], [-8.06, -5.25, 25.21], [-9.79, -4.96, 24.97], [-3.11, -3.61, 25.92], [-7.99, -1.89, 26.02], [-2.92, -1.68, 26.34], [-3.74, -6.38, 28.11], [-2.87, -2.5, 28.15], [-5.5, -1.67, 39.26], [-7.86, -1.67, 38.4], [-10.23, -5.83, 37.54], [-5.5, -1.67, 36.68], [-7.86, -1.67, 35.81], [-10.23, -5.83, 34.95], [-5.5, -1.67, 34.09], [-7.86, -1.66, 33.25], [-10.22, -5.83, 32.38], [-5.49, -1.67, 31.51], [-7.84, -1.68, 30.74], [-10.19, -5.76, 29.81], [-5.56, -1.59, 28.91], [-7.89, -1.98, 28.0], [-5.5, -5.83, 39.26], [-7.86, -5.83, 38.4], [-6.68, -3.75, 37.54], [-5.5, -5.83, 36.68], [-7.86, -5.83, 35.81], [-6.68, -3.75, 34.95], [-5.5, -5.83, 34.09], [-7.86, -5.83, 33.24], [-6.67, -3.76, 32.38], [-5.49, -5.83, 31.53], [-7.85, -5.85, 30.68], [-6.66, -3.75, 29.72], [-5.44, -5.95, 28.92], [-7.8, -5.78, 28.05], [-9.05, -3.75, 39.26], [-4.31, -3.75, 38.4], [-3.13, -1.67, 37.54], [-9.05, -3.75, 36.68], [-4.31, -3.75, 35.81], [-3.13, -1.67, 34.95], [-9.05, -3.75, 34.09], [-4.31, -3.75, 33.24], [-3.13, -1.66, 32.4], [-9.03, -3.75, 31.57], [-4.35, -3.76, 30.67], [-3.1, -1.63, 29.83], [-9.14, -3.85, 29.22], [-4.35, -3.94, 27.7]], "largest_force_eV_per_A": 0.447}, "notes_on_the_results": {"warnings": ["The Fermi level has reached r²SCAN's own conduction band, whose carriers hold it back, so the barriers are less sure. The edges are read just behind the relaxed atoms.", "The joined cell has rearranged, moving an atom of O in V₂O₅ by 2.4 Å, and another search could end elsewhere.", "The crystals have begun to react or mix, and the values include that. These atoms have lost at least half of their shortest bonds to their own crystal, and are bonded to the other: 2 O of V₂O₅ (from V to Cr).", "Relaxation hadn't settled in the joined cell (0.45 eV/Å)."]}, "run_times": ["structure search with the learned potential PET-MAD and D3 (126 atoms): 402 s on 16 vCPUs (AMD EPYC).", "r²SCAN+rVV10 potentials and edges of a bulk crystal in our DFT code (14 atoms): 6 s on 16 vCPUs (AMD EPYC).", "HSE06 band edges of a bulk crystal in our DFT code (14 atoms): 11 s on 16 vCPUs (AMD EPYC).", "r²SCAN+rVV10 relaxation of a slab in our DFT code, 5 runs (42 to 126 atoms): 74 to 3,876 s each on 16 vCPUs (AMD EPYC, Intel Xeon).", "r²SCAN+rVV10 single point of a slab in our DFT code (126 atoms): 920 s on 60 vCPUs (AMD EPYC).", "r²SCAN+rVV10 single point of a slab in our DFT code, 2 runs (42 to 84 atoms): 84 to 112 s each on 16 vCPUs (AMD EPYC)."]}